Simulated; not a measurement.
{"formula": "Y2AuC", "space_group": "P6_3/mmc", "property": "Bader charges", "method": {"name": "r²SCAN, with Bader's analysis of the density", "program": "our DFT code", "known_error": "In our tests on over 100 crystals, our DFT code's and VASP's mean charges of an element differed by 0.01 e in the median, and by about 0.3 e at most, in perchlorates, where our DFT code's match a calculation with all the electrons."}, "notes": ["A Bader charge is not an oxidation state: in a salt it's usually smaller, and in an alloy it also counts how the atoms share the space.", "Our own script averages the atoms' charges, and gives any maximum of the density on a bond between two like atoms of a non-metal or metalloid to those atoms.", "Electrons between the atoms, as in an electride, count as an atom's unless the density has a maximum there.", "The values leave out spin–orbit coupling."], "values": {"mean_charges_e": {"Y": 1.76, "Au": -1.26, "C": -2.27}, "mean_basin_volumes_Å3": {"Y": 15.0, "Au": 31.5, "C": 20.8}}, "structure": {"cell": {"a": 3.704, "c": 13.837}, "sites": [["Y", "4f", "1/3", "2/3", 0.596], ["Au", "2c", "1/3", "2/3", 0.25], ["C", "2a", 0, 0, 0]], "relaxed_in": "r²SCAN", "starting_structure": "a calculated one from the Open Quantum Materials Database"}, "ground_state": {"method": "r²SCAN", "program": "our DFT code", "energy_above_hull_meV_per_atom": 82, "magnetic_order": "none"}, "run_times": {"this_property": ["Our DFT code, r²SCAN single point with Bader charges (8 atoms, 676 k-points): 14 s on 4 vCPUs (AMD EPYC)."]}}